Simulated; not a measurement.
{"series": "Core levels after adsorption of BCl3 on bare silicides and aluminides", "what_changes": "the compound", "about": "These values are gathered from the members' own records, and the series may have further members that aren't given here. A pair of members is compared in the methods that have both. The methods disagree on it if two put it in opposite orders, each by more than any stated margin, and it's otherwise too close to tell if one is within that margin. Signs are counted likewise. A percentage is null where the mean size is within the margin. Agreement between methods doesn't show that they're right.", "quantities": [{"quantity": "B 1s binding energy from the Fermi level, in eV", "methods_and_checks": ["Plane-wave PAW DFT in VASP 6.6.1, as the difference of total energies with and without a core hole, corrected on a surface for the hole's periodic images. Each functional takes the same structure, which r²SCAN+rVV10 in our DFT code relaxed, mostly from a learned potential's proposal. Each element's binding energies are tied to one measured line, so the functionals' agreement on their size shows little, and it's their changes between members that test them. The runs have a frozen core, and on our test molecules r²SCAN's 2p shifts of Al, Si, P and S were on average 6 to 7% larger than all-electron PySCF's, by up to 0.6 eV, and some metals' were off by as large a share or more. A small shift whose initial- and final-state parts nearly cancel can be off by a larger one. A member with unlike atoms of an element gives the sort that its note names. Unless the quantity names an element, that atom can be of another element from one member to the next, as the one that binds comes first. Outside metals each face has its own zero, its vacuum level, so a change of binding energy between faces includes that of their potentials, and spectra wouldn't show it as it stands. Members can differ in their site and coverage, and their own records have the known errors."], "members": [{"member": "bare C54-TiSi₂(001)", "note": "1s of B in BCl3, bonded to 3 Cl, and to Si of the surface; its sort is unchecked against measurements", "r²SCAN": 191.53, "RPBE": 191.76, "PBEsol": 191.73}, {"member": "bare CoSi₂(111), ending in a Si–Co–Si trilayer", "note": "1s of B in BCl3, bonded to 3 Cl, and to Co of the surface; its sort is unchecked against measurements", "r²SCAN": 191.85, "RPBE": 192.1, "PBEsol": 192.07}, {"member": "bare NiSi(010), in the setting Pnma, whose b is the shortest axis", "note": "1s of B in BCl3, bonded to 3 Cl, and to Si of the surface; its sort is unchecked against measurements", "r²SCAN": 191.28, "RPBE": 191.53, "PBEsol": 191.49}, {"member": "bare NiAl(110)", "note": "1s of B in BCl3, bonded to 3 Cl, and to Ni of the surface; its sort is unchecked against measurements", "r²SCAN": 191.21, "RPBE": 191.51, "PBEsol": 191.48}, {"member": "bare RuAl(110)", "note": "1s of B in BCl3, bonded to 3 Cl; its sort is unchecked against measurements", "r²SCAN": 191.65, "RPBE": 191.74, "PBEsol": 191.72}], "agreement": {"margin": 0.1, "all methods": {"on_each_member's_sign": {"agree": 5, "disagree": 0}, "on_each_pair's_order": {"agree": 8, "disagree": 0, "too_close_to_tell": 2}}, "RPBE against r²SCAN": {"on_each_member's_sign": {"agree": 5, "disagree": 0}, "on_each_pair's_order": {"agree": 8, "disagree": 0, "too_close_to_tell": 2}, "mean_difference": 0.224, "mean_absolute_difference_as_percent_of_the_mean_size": 0.1, "mean_absolute_difference_in_changes_between_members_as_percent_of_their_mean_size": 26.7}, "PBEsol against r²SCAN": {"on_each_member's_sign": {"agree": 5, "disagree": 0}, "on_each_pair's_order": {"agree": 8, "disagree": 0, "too_close_to_tell": 2}, "mean_difference": 0.194, "mean_absolute_difference_as_percent_of_the_mean_size": 0.1, "mean_absolute_difference_in_changes_between_members_as_percent_of_their_mean_size": 25.5}}}, {"quantity": "shift from free BCl3's B bonded to 3 Cl, in eV", "methods_and_checks": ["Plane-wave PAW DFT in VASP 6.6.1, as the difference of total energies with and without a core hole, corrected on a surface for the hole's periodic images. Each functional takes the same structure, which r²SCAN+rVV10 in our DFT code relaxed, mostly from a learned potential's proposal. Each element's binding energies are tied to one measured line, so the functionals' agreement on their size shows little, and it's their changes between members that test them. The runs have a frozen core, and on our test molecules r²SCAN's 2p shifts of Al, Si, P and S were on average 6 to 7% larger than all-electron PySCF's, by up to 0.6 eV, and some metals' were off by as large a share or more. A small shift whose initial- and final-state parts nearly cancel can be off by a larger one. A member with unlike atoms of an element gives the sort that its note names. Unless the quantity names an element, that atom can be of another element from one member to the next, as the one that binds comes first. Outside metals each face has its own zero, its vacuum level, so a change of binding energy between faces includes that of their potentials, and spectra wouldn't show it as it stands. Members can differ in their site and coverage, and their own records have the known errors."], "members": [{"member": "bare C54-TiSi₂(001)", "note": "1s of B in BCl3, bonded to 3 Cl, and to Si of the surface; counted from free BCl3's B bonded to 3 Cl; its sort is unchecked against measurements", "r²SCAN": -4.69, "RPBE": -4.56, "PBEsol": -4.41}, {"member": "bare CoSi₂(111), ending in a Si–Co–Si trilayer", "note": "1s of B in BCl3, bonded to 3 Cl, and to Co of the surface; counted from free BCl3's B bonded to 3 Cl; its sort is unchecked against measurements", "r²SCAN": -2.84, "RPBE": -2.82, "PBEsol": -2.71}, {"member": "bare NiSi(010), in the setting Pnma, whose b is the shortest axis", "note": "1s of B in BCl3, bonded to 3 Cl, and to Si of the surface; counted from free BCl3's B bonded to 3 Cl; its sort is unchecked against measurements", "r²SCAN": -3.98, "RPBE": -3.91, "PBEsol": -3.76}, {"member": "bare NiAl(110)", "note": "1s of B in BCl3, bonded to 3 Cl, and to Ni of the surface; counted from free BCl3's B bonded to 3 Cl; its sort is unchecked against measurements", "r²SCAN": -3.95, "RPBE": -3.86, "PBEsol": -3.69}, {"member": "bare RuAl(110)", "note": "1s of B in BCl3, bonded to 3 Cl; counted from free BCl3's B bonded to 3 Cl; its sort is unchecked against measurements", "r²SCAN": -3.59, "RPBE": -3.66, "PBEsol": -3.46}], "agreement": {"margin": 0.1, "all methods": {"on_each_member's_sign": {"agree": 5, "disagree": 0}, "on_each_pair's_order": {"agree": 9, "disagree": 0, "too_close_to_tell": 1}}, "RPBE against r²SCAN": {"on_each_member's_sign": {"agree": 5, "disagree": 0}, "on_each_pair's_order": {"agree": 9, "disagree": 0, "too_close_to_tell": 1}, "mean_difference": 0.048, "mean_absolute_difference_as_percent_of_the_mean_size": 2.0, "mean_absolute_difference_in_changes_between_members_as_percent_of_their_mean_size": 11.5}, "PBEsol against r²SCAN": {"on_each_member's_sign": {"agree": 5, "disagree": 0}, "on_each_pair's_order": {"agree": 9, "disagree": 0, "too_close_to_tell": 1}, "mean_difference": 0.204, "mean_absolute_difference_as_percent_of_the_mean_size": 5.4, "mean_absolute_difference_in_changes_between_members_as_percent_of_their_mean_size": 10.5}}}, {"quantity": "Cl 2p3/2 binding energy from the Fermi level, in eV", "methods_and_checks": ["Plane-wave PAW DFT in VASP 6.6.1, as the difference of total energies with and without a core hole, corrected on a surface for the hole's periodic images. Each functional takes the same structure, which r²SCAN+rVV10 in our DFT code relaxed, mostly from a learned potential's proposal. Each element's binding energies are tied to one measured line, so the functionals' agreement on their size shows little, and it's their changes between members that test them. The runs have a frozen core, and on our test molecules r²SCAN's 2p shifts of Al, Si, P and S were on average 6 to 7% larger than all-electron PySCF's, by up to 0.6 eV, and some metals' were off by as large a share or more. A small shift whose initial- and final-state parts nearly cancel can be off by a larger one. A member with unlike atoms of an element gives the sort that its note names. Unless the quantity names an element, that atom can be of another element from one member to the next, as the one that binds comes first. Outside metals each face has its own zero, its vacuum level, so a change of binding energy between faces includes that of their potentials, and spectra wouldn't show it as it stands. Members can differ in their site and coverage, and their own records have the known errors."], "members": [{"member": "bare C54-TiSi₂(001)", "note": "2p3/2 of Cl in BCl3, bonded to B, and to Ti of the surface; its sort is unchecked against measurements", "r²SCAN": 199.98, "RPBE": 199.94, "PBEsol": 199.98}, {"member": "bare CoSi₂(111), ending in a Si–Co–Si trilayer", "note": "2p3/2 of Cl in BCl3, bonded to B, and to Si of the surface; its sort is unchecked against measurements", "r²SCAN": 199.37, "RPBE": 199.38, "PBEsol": 199.41}, {"member": "bare NiSi(010), in the setting Pnma, whose b is the shortest axis", "note": "2p3/2 of Cl in BCl3, bonded to B, and to Si of the surface; its sort is unchecked against measurements", "r²SCAN": 199.44, "RPBE": 199.44, "PBEsol": 199.46}, {"member": "bare NiAl(110)", "note": "2p3/2 of Cl in BCl3, bonded to B, and to Al of the surface; its sort is unchecked against measurements", "r²SCAN": 199.03, "RPBE": 199.08, "PBEsol": 199.1}, {"member": "bare RuAl(110)", "note": "2p3/2 of Cl in BCl3, bonded to B, and to Ru of the surface; its sort is unchecked against measurements", "r²SCAN": 200.76, "RPBE": 200.66, "PBEsol": 200.66}], "agreement": {"margin": 0.1, "all methods": {"on_each_member's_sign": {"agree": 5, "disagree": 0}, "on_each_pair's_order": {"agree": 9, "disagree": 0, "too_close_to_tell": 1}}, "RPBE against r²SCAN": {"on_each_member's_sign": {"agree": 5, "disagree": 0}, "on_each_pair's_order": {"agree": 9, "disagree": 0, "too_close_to_tell": 1}, "mean_difference": -0.016, "mean_absolute_difference_as_percent_of_the_mean_size": 0.0, "mean_absolute_difference_in_changes_between_members_as_percent_of_their_mean_size": 8.6}, "PBEsol against r²SCAN": {"on_each_member's_sign": {"agree": 5, "disagree": 0}, "on_each_pair's_order": {"agree": 9, "disagree": 0, "too_close_to_tell": 1}, "mean_difference": 0.006, "mean_absolute_difference_as_percent_of_the_mean_size": 0.0, "mean_absolute_difference_in_changes_between_members_as_percent_of_their_mean_size": 9.3}}}, {"quantity": "shift from free BCl3's Cl bonded to B, in eV", "methods_and_checks": ["Plane-wave PAW DFT in VASP 6.6.1, as the difference of total energies with and without a core hole, corrected on a surface for the hole's periodic images. Each functional takes the same structure, which r²SCAN+rVV10 in our DFT code relaxed, mostly from a learned potential's proposal. Each element's binding energies are tied to one measured line, so the functionals' agreement on their size shows little, and it's their changes between members that test them. The runs have a frozen core, and on our test molecules r²SCAN's 2p shifts of Al, Si, P and S were on average 6 to 7% larger than all-electron PySCF's, by up to 0.6 eV, and some metals' were off by as large a share or more. A small shift whose initial- and final-state parts nearly cancel can be off by a larger one. A member with unlike atoms of an element gives the sort that its note names. Unless the quantity names an element, that atom can be of another element from one member to the next, as the one that binds comes first. Outside metals each face has its own zero, its vacuum level, so a change of binding energy between faces includes that of their potentials, and spectra wouldn't show it as it stands. Members can differ in their site and coverage, and their own records have the known errors."], "members": [{"member": "bare C54-TiSi₂(001)", "note": "2p3/2 of Cl in BCl3, bonded to B, and to Ti of the surface; counted from free BCl3's Cl bonded to B; its sort is unchecked against measurements", "r²SCAN": -3.13, "RPBE": -3.18, "PBEsol": -3.04}, {"member": "bare CoSi₂(111), ending in a Si–Co–Si trilayer", "note": "2p3/2 of Cl in BCl3, bonded to B, and to Si of the surface; counted from free BCl3's Cl bonded to B; its sort is unchecked against measurements", "r²SCAN": -2.21, "RPBE": -2.34, "PBEsol": -2.25}, {"member": "bare NiSi(010), in the setting Pnma, whose b is the shortest axis", "note": "2p3/2 of Cl in BCl3, bonded to B, and to Si of the surface; counted from free BCl3's Cl bonded to B; its sort is unchecked against measurements", "r²SCAN": -2.71, "RPBE": -2.81, "PBEsol": -2.67}, {"member": "bare NiAl(110)", "note": "2p3/2 of Cl in BCl3, bonded to B, and to Al of the surface; counted from free BCl3's Cl bonded to B; its sort is unchecked against measurements", "r²SCAN": -3.02, "RPBE": -3.09, "PBEsol": -2.95}, {"member": "bare RuAl(110)", "note": "2p3/2 of Cl in BCl3, bonded to B, and to Ru of the surface; counted from free BCl3's Cl bonded to B; its sort is unchecked against measurements", "r²SCAN": -1.37, "RPBE": -1.54, "PBEsol": -1.41}], "agreement": {"margin": 0.1, "all methods": {"on_each_member's_sign": {"agree": 5, "disagree": 0}, "on_each_pair's_order": {"agree": 9, "disagree": 0, "too_close_to_tell": 1}}, "RPBE against r²SCAN": {"on_each_member's_sign": {"agree": 5, "disagree": 0}, "on_each_pair's_order": {"agree": 9, "disagree": 0, "too_close_to_tell": 1}, "mean_difference": -0.104, "mean_absolute_difference_as_percent_of_the_mean_size": 4.2, "mean_absolute_difference_in_changes_between_members_as_percent_of_their_mean_size": 6.9}, "PBEsol against r²SCAN": {"on_each_member's_sign": {"agree": 5, "disagree": 0}, "on_each_pair's_order": {"agree": 9, "disagree": 0, "too_close_to_tell": 1}, "mean_difference": 0.024, "mean_absolute_difference_as_percent_of_the_mean_size": 2.3, "mean_absolute_difference_in_changes_between_members_as_percent_of_their_mean_size": 8.5}}}, {"quantity": "shift from the substrate's own line, of a surface atom that the species has changed, in eV", "methods_and_checks": ["Plane-wave PAW DFT in VASP 6.6.1, as the difference of total energies with and without a core hole, corrected on a surface for the hole's periodic images. Each functional takes the same structure, which r²SCAN+rVV10 in our DFT code relaxed, mostly from a learned potential's proposal. Each element's binding energies are tied to one measured line, so the functionals' agreement on their size shows little, and it's their changes between members that test them. The runs have a frozen core, and on our test molecules r²SCAN's 2p shifts of Al, Si, P and S were on average 6 to 7% larger than all-electron PySCF's, by up to 0.6 eV, and some metals' were off by as large a share or more. A small shift whose initial- and final-state parts nearly cancel can be off by a larger one. A member with unlike atoms of an element gives the sort that its note names. Unless the quantity names an element, that atom can be of another element from one member to the next, as the one that binds comes first. Outside metals each face has its own zero, its vacuum level, so a change of binding energy between faces includes that of their potentials, and spectra wouldn't show it as it stands. Members can differ in their site and coverage, and their own records have the known errors."], "members": [{"member": "bare C54-TiSi₂(001)", "note": "2p3/2 of surface Ti bonded to 8 Si, and to Cl of the species; its sort is unchecked against measurements", "r²SCAN": 0.67, "RPBE": 0.61, "PBEsol": 0.61}, {"member": "bare CoSi₂(111), ending in a Si–Co–Si trilayer", "note": "2p3/2 of surface Co bonded to 7 Si, and to B of the species; its sort is unchecked against measurements", "r²SCAN": 0.39, "RPBE": 0.35, "PBEsol": 0.34}, {"member": "bare NiSi(010), in the setting Pnma, whose b is the shortest axis", "note": "2p3/2 of surface Ni bonded to 4 Si, and to Cl of the species; its sort is unchecked against measurements", "r²SCAN": -0.83, "RPBE": -0.82, "PBEsol": -0.8}, {"member": "bare NiAl(110)", "note": "2p3/2 of surface Ni bonded to 6 Al and 4 Ni, and to B of the species; its sort is unchecked against measurements", "r²SCAN": 0.38, "RPBE": 0.33, "PBEsol": 0.3}, {"member": "bare RuAl(110)", "note": "3d5/2 of surface Ru bonded to 6 Al and 4 Ru, and to Cl of the species; its sort is unchecked against measurements", "r²SCAN": 0.01, "RPBE": 0.0, "PBEsol": 0.03}], "agreement": {"margin": 0.1, "all methods": {"on_each_member's_sign": {"agree": 4, "disagree": 0, "too_close_to_tell": 1}, "on_each_pair's_order": {"agree": 9, "disagree": 0, "too_close_to_tell": 1}}, "RPBE against r²SCAN": {"on_each_member's_sign": {"agree": 4, "disagree": 0, "too_close_to_tell": 1}, "on_each_pair's_order": {"agree": 9, "disagree": 0, "too_close_to_tell": 1}, "mean_difference": -0.03, "mean_absolute_difference_as_percent_of_the_mean_size": 7.5, "mean_absolute_difference_in_changes_between_members_as_percent_of_their_mean_size": 5.3}, "PBEsol against r²SCAN": {"on_each_member's_sign": {"agree": 4, "disagree": 0, "too_close_to_tell": 1}, "on_each_pair's_order": {"agree": 9, "disagree": 0, "too_close_to_tell": 1}, "mean_difference": -0.028, "mean_absolute_difference_as_percent_of_the_mean_size": 10.5, "mean_absolute_difference_in_changes_between_members_as_percent_of_their_mean_size": 8.9}}}]}